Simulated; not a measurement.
{"subject": "A step of wet etching: the Si–O bond of Si(OH)₂–O in the ring Si(OH)₂O(SiH₂O)₂, attacked in water by F⁻ with NH₄⁺, with 3 further water molecules", "context": "The cluster is a free molecule that stands for one site of strained SiO₂, with no lattice to hold it. The etchant is met in ammonium fluoride. Clusters and etchants are crossed systematically, so this needn't be a workable etch, and one step's rate isn't a film's etch rate.", "cluster_smiles": "O[Si:1]1(O)O[SiH2]O[SiH2][O:2]1", "etchant_smiles": "[F-:3].[NH4+]", "numbered_atoms": "1 is the centre, 2 leaves it, and 3 or an atom like it attacks. Protons on N, O, S and halogens are free to move, so the names are of the starting forms.", "total_charge": 0, "method": {"search": "A learned potential (OrbMol-v2), with a correction for the solvent that we fitted to DFT, searched at random for the complexes, intermediates and saddles, with protons passing directly or by way of the other molecules. It kept only paths on which the named etchant breaks the named bond, though a water may bind the centre too, and which leave the cluster's other bonds whole. So an attack by another of the molecules, on another bond or on a capping group may be faster. Most of that search ran on a quicker network that we taught to copy the potential, which then refined the lowest. All structures are closed shells, so no path by way of radicals, or of the solid's own electrons and holes, was searched.", "structures_and_vibrations": "B3LYP-D4 in PySCF, in a C-PCM continuum of water with SMD's radii (but at least 2 Å for metals), then converged the lowest candidates, followed each saddle downhill to both its ends by relaxations in short steps, and gave the vibrations, by differences of its forces. Its basis is def2-SVP on H to F, and def2-TZVP on heavier atoms without the main groups' f functions, with diffuse functions on N, chalcogens and halogens. Every structure, vibration and energy here is from DFT or beyond. ", "energies": "Final energies are single points by PySCF, in the def2-TZVPD basis with density fitting, in SMD's continuum of water at 25 °C, with SMD18's radii for Br and I and at least 2 Å for each metal. Elements past Kr have def2's scalar-relativistic core potentials, and there is no other relativity, no spin–orbit coupling and no counterpoise correction. The second continuum is C-PCM, with 1.2 times the van der Waals radii (1.32 Å for H, and at least 2.4 Å for metals) and no surface tensions. The values in a vacuum are on the same structures. There most ions with two or more negative charges don't bind their last electrons, which only the basis holds in. CCSD(T) is a composite estimate of its basis limit in a vacuum, with ωB97M-V's solvation energy added: Hartree–Fock in quadruple zeta, MP2's correlation extrapolated from triple and quadruple zeta (both by PySCF), and Psi4's DLPNO-CCSD(T) less its local MP2 in triple zeta, with its normal cut-offs, but for a tight one on pairs and looser ones on triples. The bases are jun-cc-pV(n+d)Z for H, B to F and Al to Cl, cc-pwCVnZ for the d block, and aug-cc-pwCVnZ less its highest diffuse shell for the heavier p block, with core potentials from Cu on. The d block's outer cores and the heavier p block's d shells are correlated, and other cores are frozen. On 14 small reactions of ours, the local approximation was 0.014 eV (0.6% of their mean size) from canonical CCSD(T) on average, and at most 0.04 eV (3%), and bound every complex a little too weakly.", "charges_and_bond_orders": "Charges, Wiberg's bond orders (both in intrinsic atomic orbitals) and frontier levels are ωB97M-V's in SMD. Atoms are numbered by their lines in that point's own structure, and angles are in degrees.", "free_energies": "A free energy adds to each method's energy the zero-point and thermal terms of a rigid rotor and harmonic oscillator, with Grimme's free-rotor entropy for soft modes, at 1 mol/L. Each state is the lowest arrangement that was found for it, with no symmetry number or entropy of conformers, so values are for one bond. Changes of conformer and of hydrogen bonds, the moves of protons away from an intermediate's centre or within the reactants' and products' complexes, and a metal's uptake of water are all taken to be fast.", "barriers_and_rates": "The barrier is the largest rise in free energy along the path, from the separate reactants, their complex, or any intermediate that is reached before that rise's top. B3LYP-D4, with estimated thermal terms, judges which minima off the path are so reached. But where such a minimum seemed deep enough to raise the barrier, and its way in lay within about 30 kJ/mol of that top, ωB97M-V at 25 °C settles it for all methods. Every method's barrier is along the path that is lowest by ωB97M-V, which needn't be its own lowest. Rates are Eyring's, with no tunnelling or recrossing. The continuum is that of pure water at 25 °C at every temperature, which is a rough stand-in for a hot or concentrated bath, and its own entropy is counted in the energy. Bringing molecules together costs a gas's entropy here, so a barrier from the separate reactants probably grows too fast with temperature, by roughly 15 kJ/mol in 100 K, and these rates give no reliable activation energy."}, "known_errors": "These calculations missed their check against measurements, in every method. On 31 measured rates of molecules in water, ωB97M-V's barriers are 13 kJ/mol (17%) off on average, which is over a hundredfold in rate. It orders 49 of 53 clearly different pairs of molecules' rates rightly, but its differences are about as far off as the measured ones are large. Against 19 etch rates of Si, Ge and their compounds, each taken as one site's barrier, it's 27 kJ/mol (30%) off, and orders only 16 of 21 clear pairs rightly, so it doesn't predict selectivities. Its 22 activation energies are 30 kJ/mol (51%) too low on average. No molecule tested an oxidation, fluoride's attack on Si, or any bond of Si or Ge but Si–O, and nothing tested HfO₂, ZrO₂, a low-k film or any III–V compound but AlN. For Si–O bonds, ωB97M-V's barriers are 13 kJ/mol (19%) too high on average for four methylsiloxanes with H₃O⁺ and OH⁻, but 30 (30%) too low against six etch rates of silica. In our own tests, three new searches in place of the one, with an earlier and less thorough way of following them up, moved 102 barriers by 4 kJ/mol (6%) on average, 13 of them by over 10, and by at most 26. Converging and vibrating the structures again in a triple-zeta basis on every atom moved 21 smaller cases' barriers by 1.2 kJ/mol (1.4%) on average, and by at most 4. The forces leave out the grid's response. Adding it, on a finer grid, moved 34 structures' free energies by 0.3 kJ/mol on average (0.4% of a typical barrier), and by at most 3.", "separate_reactants": {"about": "The zero of every level is the cluster alone at 1 mol/L, and the etchant together with its waters at 1 mol/L, each in the continuum. That leaves out the coming together of F⁻ and NH₄⁺ from a dilute bath, whose free energy is −6 kJ/mol by ωB97M-V at 1 mol/L, from three waters round each. The etchant's waters are arranged as in a further search, for forms with fewer hydrogen bonds, whose softer vibrations lower the free energy. ", "cluster": {"centre": "Si2", "centre's_charge": 1.96, "centre's_neighbours": [{"atoms": "Si2–O8", "group": "O(Si), which leaves", "length_ang": 1.639, "bond_order": 0.71, "charge": -1.02, "hydrogen_bonds_accepted": 0}, {"atoms": "Si2–O1", "group": "OH", "length_ang": 1.625, "bond_order": 0.77, "charge": -0.91, "hydrogen_bonds_accepted": 0, "angle_from_the_leaving_atom": 112}, {"atoms": "Si2–O3", "group": "OH", "length_ang": 1.625, "bond_order": 0.77, "charge": -0.91, "hydrogen_bonds_accepted": 0, "angle_from_the_leaving_atom": 112}, {"atoms": "Si2–O4", "group": "O(Si)", "length_ang": 1.639, "bond_order": 0.71, "charge": -1.02, "hydrogen_bonds_accepted": 0, "angle_from_the_leaving_atom": 106}], "highest_filled_eV": -10.869, "lowest_empty_eV": 0.649}, "etchant_with_its_waters": {"molecules": "F⁻ + NH₄⁺ + 3 H₂O", "highest_filled_eV": -11.274, "imaginary_modes_counted_as_real_per_cm": ["50i", "33i", "23i", "15i"]}}, "mechanism": "associative: the centre takes a new group, and the bond breaks afterwards", "lowest_path_found": [{"point": "the reactants' complex", "molecules": "Si₃H₆O₅ + F⁻ + NH₄⁺ + 3 H₂O", "free_energy_at_25_C_kJ_per_mol": {"ωB97M-V": 26.5, "PBE0-D3(BJ)": 18.9, "r²SCAN-D4": 16.9, "LC-ωPBE-D3(BJ)": 30.0, "ωB97M-V in C-PCM": 17.1}, "energy_without_thermal_terms_by_ωB97M-V_kJ_per_mol": -58.1, "centre": "Si2", "centre's_charge": 1.92, "centre's_neighbours": [{"atoms": "Si2–O8", "group": "O(Si), which leaves", "length_ang": 1.646, "bond_order": 0.69, "charge": -1.02, "hydrogen_bonds_accepted": 0}, {"atoms": "Si2–O1", "group": "OH", "length_ang": 1.613, "bond_order": 0.82, "charge": -0.95, "hydrogen_bonds_accepted": 0, "angle_from_the_leaving_atom": 113}, {"atoms": "Si2–O3", "group": "OH", "length_ang": 1.63, "bond_order": 0.76, "charge": -0.91, "hydrogen_bonds_accepted": 1, "angle_from_the_leaving_atom": 106}, {"atoms": "Si2–O4", "group": "O(Si)", "length_ang": 1.642, "bond_order": 0.7, "charge": -1.02, "hydrogen_bonds_accepted": 0, "angle_from_the_leaving_atom": 106}]}, {"point": "saddle 1", "what": "Between the two ends of its descents, Si2–F9 forms.", "unstable_mode_per_cm": "154i", "that_mode_mostly_changes": ["Si2–F9"], "free_energy_at_25_C_kJ_per_mol": {"ωB97M-V": 44.5, "PBE0-D3(BJ)": 49.2, "r²SCAN-D4": 42.8, "LC-ωPBE-D3(BJ)": 52.0, "ωB97M-V in C-PCM": 39.4}, "energy_without_thermal_terms_by_ωB97M-V_kJ_per_mol": -41.5, "centre": "Si2", "centre's_charge": 1.9, "centre's_neighbours": [{"atoms": "Si2–O8", "group": "O(Si), which leaves", "length_ang": 1.673, "bond_order": 0.65, "charge": -1.03, "hydrogen_bonds_accepted": 0}, {"atoms": "Si2–O1", "group": "OH", "length_ang": 1.656, "bond_order": 0.71, "charge": -0.89, "hydrogen_bonds_accepted": 1, "angle_from_the_leaving_atom": 98}, {"atoms": "Si2–O3", "group": "OH", "length_ang": 1.642, "bond_order": 0.76, "charge": -0.91, "hydrogen_bonds_accepted": 0, "angle_from_the_leaving_atom": 99}, {"atoms": "Si2–O4", "group": "O(Si)", "length_ang": 1.647, "bond_order": 0.69, "charge": -1.02, "hydrogen_bonds_accepted": 0, "angle_from_the_leaving_atom": 101}, {"atoms": "Si2–F9", "group": "F", "length_ang": 2.235, "bond_order": 0.2, "charge": -0.68, "hydrogen_bonds_accepted": 2, "angle_from_the_leaving_atom": 177}]}, {"point": "intermediate 1", "what": "an adduct", "molecules": "Si₃H₆O₅F⁻ + NH₄⁺ + 3 H₂O", "free_energy_at_25_C_kJ_per_mol": {"ωB97M-V": 31.1, "PBE0-D3(BJ)": 30.5, "r²SCAN-D4": 27.6, "LC-ωPBE-D3(BJ)": 36.9, "ωB97M-V in C-PCM": 21.8}, "energy_without_thermal_terms_by_ωB97M-V_kJ_per_mol": -54.0, "centre": "Si2", "centre's_charge": 1.9, "centre's_neighbours": [{"atoms": "Si2–O8", "group": "O(Si), which leaves", "length_ang": 1.807, "bond_order": 0.5, "charge": -1.03, "hydrogen_bonds_accepted": 1}, {"atoms": "Si2–O1", "group": "OH", "length_ang": 1.687, "bond_order": 0.67, "charge": -0.87, "hydrogen_bonds_accepted": 1, "angle_from_the_leaving_atom": 89}, {"atoms": "Si2–O3", "group": "OH", "length_ang": 1.687, "bond_order": 0.67, "charge": -0.87, "hydrogen_bonds_accepted": 1, "angle_from_the_leaving_atom": 89}, {"atoms": "Si2–O4", "group": "O(Si)", "length_ang": 1.669, "bond_order": 0.67, "charge": -1.02, "hydrogen_bonds_accepted": 0, "angle_from_the_leaving_atom": 94}, {"atoms": "Si2–F9", "group": "F", "length_ang": 1.702, "bond_order": 0.49, "charge": -0.66, "hydrogen_bonds_accepted": 0, "angle_from_the_leaving_atom": 174}]}, {"point": "saddle 2", "what": "Between the two ends of its descents, Si2–O8 breaks.", "unstable_mode_per_cm": "183i", "that_mode_mostly_changes": ["Si2–O8"], "free_energy_at_25_C_kJ_per_mol": {"ωB97M-V": 58.5, "PBE0-D3(BJ)": 55.3, "r²SCAN-D4": 51.7, "LC-ωPBE-D3(BJ)": 67.2, "ωB97M-V in C-PCM": 46.6}, "energy_without_thermal_terms_by_ωB97M-V_kJ_per_mol": -23.8, "centre": "Si2", "centre's_charge": 1.96, "centre's_neighbours": [{"atoms": "Si2–O8", "group": "O(Si), which leaves", "length_ang": 2.353, "bond_order": 0.2, "charge": -1.07, "hydrogen_bonds_accepted": 1}, {"atoms": "Si2–O1", "group": "OH", "length_ang": 1.647, "bond_order": 0.72, "charge": -0.88, "hydrogen_bonds_accepted": 1, "angle_from_the_leaving_atom": 79}, {"atoms": "Si2–O3", "group": "OH", "length_ang": 1.648, "bond_order": 0.72, "charge": -0.88, "hydrogen_bonds_accepted": 1, "angle_from_the_leaving_atom": 79}, {"atoms": "Si2–O4", "group": "O(Si)", "length_ang": 1.624, "bond_order": 0.73, "charge": -1.01, "hydrogen_bonds_accepted": 0, "angle_from_the_leaving_atom": 89}, {"atoms": "Si2–F9", "group": "F", "length_ang": 1.634, "bond_order": 0.58, "charge": -0.61, "hydrogen_bonds_accepted": 0, "angle_from_the_leaving_atom": 171}]}, {"point": "the products' complex", "molecules": "Si₃H₆O₅F⁻ + NH₄⁺ + 3 H₂O", "free_energy_at_25_C_kJ_per_mol": {"ωB97M-V": 26.2, "PBE0-D3(BJ)": 14.8, "r²SCAN-D4": 10.0, "LC-ωPBE-D3(BJ)": 32.6, "ωB97M-V in C-PCM": 14.1}, "energy_without_thermal_terms_by_ωB97M-V_kJ_per_mol": -52.3, "centre": "Si2", "centre's_charge": 1.99, "centre's_neighbours": [{"atoms": "Si2–O8", "group": "O(Si), which leaves", "length_ang": 3.536, "bond_order": 0, "charge": -1.02, "hydrogen_bonds_accepted": 3}, {"atoms": "Si2–O1", "group": "OH", "length_ang": 1.62, "bond_order": 0.79, "charge": -0.94, "hydrogen_bonds_accepted": 0}, {"atoms": "Si2–O3", "group": "OH", "length_ang": 1.613, "bond_order": 0.8, "charge": -0.95, "hydrogen_bonds_accepted": 1}, {"atoms": "Si2–O4", "group": "O(Si)", "length_ang": 1.619, "bond_order": 0.72, "charge": -1.02, "hydrogen_bonds_accepted": 0}, {"atoms": "Si2–F9", "group": "F", "length_ang": 1.612, "bond_order": 0.62, "charge": -0.59, "hydrogen_bonds_accepted": 0}]}], "barrier": {"at_25_C_kJ_per_mol": {"ωB97M-V": 58.5, "PBE0-D3(BJ)": 55.3, "r²SCAN-D4": 51.7, "LC-ωPBE-D3(BJ)": 67.2, "ωB97M-V in C-PCM": 46.6}, "range_over_the_methods_kJ_per_mol": 20.6, "that_range_as_percent_of_ωB97M-V's_barrier": 35, "by_ωB97M-V_it_runs": "from the separate reactants to saddle 2", "its_parts_by_ωB97M-V_kJ_per_mol": {"energy_in_a_vacuum": -123.1, "the_continuum": 99.4, "zero_point_energy": 16.4, "thermal_enthalpy": -7.0, "minus_T_times_entropy": 72.8}, "the_same_rise_by_the_structures'_B3LYP-D4_kJ_per_mol": 57.7}, "rates": [{"celsius": 25, "barrier_by_ωB97M-V_kJ_per_mol": 58.5, "log10_of_the_rate_per_second_with_1_mol_per_L_of_etchant_with_its_parts_together": {"ωB97M-V": 2.5, "PBE0-D3(BJ)": 3.1, "r²SCAN-D4": 3.7, "LC-ωPBE-D3(BJ)": 1.0, "ωB97M-V in C-PCM": 4.6}}, {"celsius": 80, "barrier_by_ωB97M-V_kJ_per_mol": 71.2, "log10_of_the_rate_per_second_with_1_mol_per_L_of_etchant_with_its_parts_together": {"ωB97M-V": 2.3, "PBE0-D3(BJ)": 2.8, "r²SCAN-D4": 3.3, "LC-ωPBE-D3(BJ)": 1.0, "ωB97M-V in C-PCM": 4.1}}], "net_reaction": {"about": "That bond's reaction with the neutral reagent, between separate molecules in the continuum with no explicit water, each at 1 mol/L but for water, which is pure. Against eight measured equilibria, ωB97M-V's net reactions are 28 kJ/mol (109%) too favourable for the four in which HF replaces a borate's OH, and 6 (47%) off on average for the rest. Against the NBS tables (Wagman et al., J. Phys. Chem. Ref. Data 11, Suppl. 2, 1982), ωB97M-V in SMD hydrates a lone HF 14 kJ/mol (43%) too weakly, and a water 4 kJ/mol (16%) too strongly, which by itself makes the side with HF too high.", "smiles": "F + O[Si]1(O)O[SiH2]O[SiH2]O1 >> O[SiH2]O[SiH2]O[Si](O)(O)F", "free_energy_at_25_C_kJ_per_mol": {"ωB97M-V": -20.4, "PBE0-D3(BJ)": -22.1, "r²SCAN-D4": -27.4, "LC-ωPBE-D3(BJ)": -17.2, "CCSD(T)": -19.2, "ωB97M-V in C-PCM": -19.3}, "energy_without_thermal_terms_by_ωB97M-V_kJ_per_mol": -56.4}, "starts_in_the_search": 10649, "series": ["Si(OH)₂ in a ring of O and SiH₂, in which what changes is the ring's size", "Si(OH)₂–O in the ring Si(OH)₂O(SiH₂O)₂ with each etchant"], "structures_ang": {"the separate cluster": ["O 1.630 1.634 1.408", "Si 0.317 0.715 1.139", "O -0.512 0.855 2.529", "O 0.708 -0.841 0.806", "Si 0.437 -1.855 -0.472", "O -0.431 -0.987 -1.577", "Si -1.015 0.557 -1.584", "O -0.547 1.238 -0.152", "H 2.289 1.741 0.706", "H -1.347 0.377 2.639", "H -0.353 -3.014 -0.019", "H 1.727 -2.257 -1.061", "H -0.416 1.307 -2.703", "H -2.487 0.531 -1.656"], "the reactants' complex": ["O -0.898 -1.267 -1.325", "Si 0.045 -1.289 -0.018", "O -0.634 -0.552 1.268", "O 0.410 -2.855 0.317", "Si 1.819 -3.692 0.499", "O 3.044 -2.625 0.199", "Si 3.061 -1.022 -0.200", "O 1.488 -0.535 -0.265", "F -1.590 0.987 -2.181", "N 0.554 2.329 -1.426", "O -0.283 2.208 1.287", "O -3.264 -0.286 1.259", "O -2.805 2.032 -0.082", "H -1.211 -0.370 -1.689", "H -1.635 -0.524 1.329", "H 1.928 -4.189 1.883", "H 1.872 -4.790 -0.484", "H 3.689 -0.849 -1.523", "H 3.772 -0.263 0.847", "H 0.644 3.259 -1.848", "H 0.404 2.414 -0.399", "H -0.282 1.817 -1.834", "H 1.410 1.794 -1.602", "H 0.089 2.600 2.091", "H -0.303 1.236 1.438", "H -3.664 -0.102 2.123", "H -3.227 0.591 0.791", "H -2.405 1.653 -0.908", "H -2.028 2.291 0.453"], "saddle 1": ["O 1.506 1.646 -1.051", "Si 1.636 0.096 -0.480", "O 2.495 -1.012 -1.336", "O 0.334 -0.449 0.367", "Si -0.073 -0.661 1.941", "O 1.214 -0.156 2.847", "Si 2.696 0.410 2.378", "O 2.735 0.386 0.747", "F 0.233 -0.224 -2.190", "N -1.974 0.926 -1.101", "O -1.001 -2.525 -1.817", "O -0.551 2.951 0.425", "O -2.734 -1.559 0.087", "H 1.012 1.685 -1.885", "H 2.038 -1.282 -2.148", "H -1.243 0.170 2.278", "H -0.319 -2.091 2.210", "H 2.861 1.790 2.881", "H 3.747 -0.476 2.923", "H -1.160 0.533 -1.632", "H -2.408 0.139 -0.575", "H -2.659 1.335 -1.743", "H -1.622 1.655 -0.451", "H -0.354 -3.145 -1.450", "H -0.493 -1.687 -1.976", "H 0.281 2.626 0.021", "H -0.427 2.840 1.379", "H -3.621 -1.911 -0.076", "H -2.150 -2.010 -0.573"], "intermediate 1": ["O 0.687 1.035 0.984", "Si 0.924 -0.554 0.472", "O -0.317 -1.596 0.000", "O 2.478 -1.161 0.511", "Si 3.825 -1.309 -0.393", "O 3.527 -0.664 -1.883", "Si 2.136 0.048 -2.434", "O 1.046 0.035 -1.232", "F 0.649 -1.050 2.076", "N -2.974 0.897 0.545", "O -1.419 1.185 -1.831", "O -1.291 1.936 2.601", "O -2.759 -1.882 1.135", "H 0.749 1.675 0.260", "H -0.481 -1.575 -0.954", "H 4.169 -2.738 -0.550", "H 4.939 -0.569 0.235", "H 2.454 1.435 -2.847", "H 1.650 -0.724 -3.602", "H -2.432 1.032 -0.339", "H -3.037 -0.121 0.761", "H -2.471 1.363 1.331", "H -3.912 1.295 0.442", "H -1.257 2.117 -2.041", "H -0.526 0.806 -1.655", "H -0.510 1.580 2.106", "H -1.336 1.413 3.416", "H -1.827 -1.856 0.801", "H -2.685 -2.053 2.085"], "saddle 2": ["O 1.273 0.314 -1.020", "Si -0.333 0.389 -1.377", "O -1.455 0.755 -0.227", "O -0.842 -0.541 -2.606", "Si -1.285 -2.016 -3.170", "O -1.097 -3.135 -1.991", "Si -0.602 -3.046 -0.398", "O -0.248 -1.531 -0.019", "F -0.307 1.853 -2.102", "N 0.590 -0.710 2.418", "O 1.058 2.067 2.392", "O 2.734 2.326 0.186", "O -1.386 2.974 1.422", "H 1.471 -0.504 -0.532", "H -1.598 -0.009 0.359", "H -2.705 -1.957 -3.575", "H -0.419 -2.357 -4.318", "H -1.720 -3.604 0.412", "H 0.563 -3.966 -0.279", "H 0.258 -1.060 1.465", "H 1.454 -1.196 2.679", "H -0.123 -0.913 3.125", "H 0.768 0.326 2.394", "H 1.684 2.229 1.649", "H 0.208 2.461 2.088", "H 2.624 3.160 -0.295", "H 2.235 1.660 -0.340", "H -1.336 3.786 0.895", "H -1.465 2.246 0.764"], "the products' complex": ["O 0.928 -1.481 2.405", "Si 1.425 -0.044 1.845", "O 0.222 0.918 1.365", "O 2.560 -0.209 0.702", "Si 3.356 0.292 -0.643", "O 2.514 1.447 -1.430", "Si 0.994 1.839 -1.986", "O -0.135 1.099 -1.115", "F 2.139 0.648 3.115", "N -2.470 -0.066 1.438", "O -2.787 1.020 -1.147", "O -0.218 -1.558 -1.415", "O -1.072 -2.506 0.939", "H 0.201 -1.944 1.906", "H 0.069 1.033 0.335", "H 4.653 0.869 -0.234", "H 3.539 -0.892 -1.508", "H 0.942 1.435 -3.416", "H 0.920 3.321 -1.898", "H -2.769 0.322 0.512", "H -1.593 0.418 1.705", "H -3.197 0.071 2.145", "H -2.240 -1.073 1.334", "H -3.155 1.915 -1.182", "H -1.795 1.137 -1.210", "H -0.791 -1.739 -2.174", "H -0.207 -0.562 -1.326", "H -0.794 -2.250 0.015", "H -1.241 -3.460 0.923"]}, "run_times": ["search by a learned potential (OrbMol-v2) plus a model of solvation (29 atoms): 667 s on 32 vCPUs (Intel Xeon).", "convergence of saddles, with the descents to their ends, by B3LYP-D4 in C-PCM water, in PySCF, 2 runs (29 atoms): 921 to 942 s each on 16 vCPUs (AMD EPYC).", "relaxation of the lowest candidates by B3LYP-D4 in C-PCM water, in PySCF, 3 runs (29 atoms): 379 to 597 s each on 16 vCPUs (AMD EPYC).", "vibrations by B3LYP-D4 in C-PCM water, in PySCF, 5 runs (29 atoms): 539 to 787 s each on 32 vCPUs (AMD EPYC, Intel Xeon).", "search by a learned potential (OrbMol-v2) plus a model of solvation, 3 runs (14 to 16 atoms): 96 to 397 s each on 16 vCPUs (AMD EPYC, Intel Xeon).", "relaxation of the lowest candidates by B3LYP-D4 in C-PCM water, in PySCF, 2 runs (14 to 16 atoms): 115 to 287 s each on 8 vCPUs (AMD EPYC, Intel Xeon).", "vibrations by B3LYP-D4 in C-PCM water, in PySCF, 2 runs (14 to 16 atoms): 156 to 163 s each on 16 vCPUs (AMD EPYC).", "relaxation of the lowest candidates by B3LYP-D4 in C-PCM water, in PySCF, 2 runs (2 to 15 atoms): 12 to 152 s each on 4 vCPUs (AMD EPYC).", "vibrations by B3LYP-D4 in C-PCM water, in PySCF, 2 runs (2 to 15 atoms): 7 to 250 s each on 4 vCPUs (AMD EPYC).", "search by a learned potential (OrbMol-v2) plus a model of solvation (2 atoms): 11 s on 4 vCPUs (AMD EPYC).", "def2-TZVPD single points in PySCF, in four functionals in SMD water, and in ωB97M-V also in C-PCM and a vacuum, 5 runs (29 atoms): 533 to 771 s each on 8 vCPUs (AMD EPYC).", "def2-TZVPD single points in PySCF, in four functionals in SMD water, and in ωB97M-V also in C-PCM and a vacuum, 4 runs (2 to 16 atoms): 11 to 259 s each on 4 vCPUs (AMD EPYC)."]}